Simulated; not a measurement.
{"formula": "CuCoPdO4", "space_group": "Imma", "property": "band gap under pressure", "method": {"name": "r²SCAN+U (U = 2.3 eV on Co), from cells of slightly less and more volume with the shape and atoms relaxed, at 0 K", "program": "dft", "known_error": "In our tests of r²SCAN on nine mostly stiff crystals without moments, the gap's dE/d ln V was on average 1.0 eV from the measured one and its dE/dP 7 meV per GPa, though a soft crystal's error per GPa can be many times that."}, "notes": ["The remaining notes are on the crystal's structure and ground state.", "r²SCAN binds monovalent Cu in oxides too weakly against divalent Cu and the metal, by about 0.1 eV for each Cu atom in our test against measurement. So it makes Cu₂O unstable against CuO and Cu, though the real one is stable.", "r²SCAN+U puts Cu's and Ag's filled d levels too high, so such a compound's gap is typically 0.8 to 1.5 eV too narrow, and can close."], "caution": "Some of these results are doubtful; see the notes after them.", "values": {"gap_slope_with_pressure_meV_per_GPa": 4.9, "gap_slope_with_log_volume_eV": -0.95, "least_direct_gap_slope_with_log_volume_eV": -1.5, "hydrostatic_bulk_modulus_GPa": 194}, "structure": {"cell": {"a": 5.743, "b": 5.998, "c": 8.312}, "sites": [["Cu", "4e", 0, 0.25, 0.6337], ["Co", "4c", 0.25, 0.25, 0.25], ["Pd", "4a", 0, 0, 0], ["O", "8h", 0, 0.0351, 0.2432], ["O", "8i", 0.2364, 0.25, 0.0185]], "relaxed_in": "r²SCAN+U (U = 2.3 eV on Co)", "starting_structure": "a calculated one from the Alexandria database"}, "ground_state": {"method": "r²SCAN+U", "program": "dft", "energy_above_hull_meV_per_atom": 36, "band_gap_eV": 0.43, "magnetic_order": "none"}, "notes_on_the_results": {"notes": ["With 2% less and more volume (steps of 0.02 in ln V), and the shape and atoms relaxed, the pressure changes by +4.06 and −3.69 GPa, which is a bulk modulus of 194 GPa. Each 1% of volume changes a by 0.39%, b by 0.30% and c by 0.31%.", "The r²SCAN+U gap changes by +20 meV when squeezed and by −18 meV when stretched, so dE/d ln V is −0.95 eV and dE/dP is 4.9 meV per GPa.", "The least direct gap changes by +31 meV when squeezed and by −29 meV when stretched, so its dE/d ln V is −1.50 eV and its dE/dP is 7.8 meV per GPa.", "A slope of under 1 eV in the volume is within the method's error, so even its sign is unsure.", "The remaining notes are on the crystal's structure and ground state.", "One compound that might be among its lowest competing phases, Cu₅Co₁₉O₃₂ (structure by analogy, space group R3m, with 56 atoms in its primitive cell), went uncalculated, so the energy above the hull may be too low."]}, "run_times": {"this_property": ["r²SCAN+U relaxation in a fixed cell, 6 runs (14 atoms, 300 k-points): from 9 s (1 step) to 18 s (4 steps) on 16 vCPUs (AMD EPYC), summing to 80 s.", "r²SCAN+U single point with band energies, 3 runs (14 atoms, 300 k-points, bands at 56 k-points): 9 to 10 s each on 16 vCPUs (AMD EPYC), summing to 28 s.", "Together these used 29 vCPU-minutes."]}}